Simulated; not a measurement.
{"formula": "Pt3P2S8", "space_group": "P-3m1", "property": "band gap under pressure", "method": {"name": "r²SCAN+rVV10, from cells of slightly less and more volume with the shape and atoms relaxed, at 0 K", "program": "dft", "known_error": "In our tests of r²SCAN on nine mostly stiff crystals without moments, the gap's dE/d ln V was on average 1.0 eV from the measured one and its dE/dP 7 meV per GPa, though a soft crystal's error per GPa can be many times that."}, "notes": ["Its molecules, chains or layers are only weakly bound to one another, so the modulus, and any slope per GPa, is rough.", "The slopes leave out spin–orbit coupling, which can change them.", "The remaining notes are on the crystal's structure and ground state.", "The gap in r²SCAN+rVV10 is typically 20 to 30% too narrow, by our tests.", "With spin–orbit coupling a gap in r²SCAN+rVV10 is usually too narrow, so it needn't be nearer the real one than the gap without."], "values": {"gap_slope_with_pressure_meV_per_GPa": -272, "gap_slope_with_log_volume_eV": 4.76, "least_direct_gap_slope_with_log_volume_eV": 4.66, "hydrostatic_bulk_modulus_GPa": 17.5}, "structure": {"cell": {"a": 6.949, "c": 7.352}, "sites": [["Pt", "3e", 0.5, 0, 0], ["P", "2d", "1/3", "2/3", 0.3327], ["S", "2d", "1/3", "2/3", 0.5918], ["S", "6i", 0.1815, 0.8185, 0.1795]], "relaxed_in": "r²SCAN+rVV10", "starting_structure": "a calculated one, made by putting other elements into a structure from the Materials Project or the Crystallography Open Database and relaxing it with the learned potential PET-OMat"}, "ground_state": {"method": "r²SCAN+rVV10", "program": "dft", "energy_above_hull_meV_per_atom": 53, "band_gap_eV": 2.0, "band_gap_with_spin_orbit_eV": 1.72, "magnetic_order": "none"}, "notes_on_the_results": {"notes": ["With 2% less and more volume (steps of 0.02 in ln V), and the shape and atoms relaxed, the pressure changes by +0.37 and −0.33 GPa, which is a bulk modulus of 17.5 GPa. Each 1% of volume changes a by 0.41% and c by 0.18%.", "The r²SCAN+rVV10 gap changes by −97 meV when squeezed and by +94 meV when stretched, so dE/d ln V is 4.76 eV and dE/dP is −272.4 meV per GPa.", "The least direct gap changes by −95 meV when squeezed and by +92 meV when stretched, so its dE/d ln V is 4.66 eV and its dE/dP is −267.0 meV per GPa."]}, "run_times": {"this_property": ["r²SCAN+rVV10 relaxation in a fixed cell, 5 runs (13 atoms, 135 k-points): from 7 s (2 steps) to 13 s (6 steps) on 16 vCPUs (AMD EPYC), summing to 50 s.", "r²SCAN+rVV10 single point with band energies, 3 runs (13 atoms): from 12 s (36 k-points, bands at 18 k-points) to 13 s (36 k-points, bands at 24 k-points) on 4 vCPUs (AMD EPYC), summing to 38 s.", "Together these used 16 vCPU-minutes."]}}